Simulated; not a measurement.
{"formula": "C2H8CaO6P2", "space_group": "C2/c", "property": "lattice thermal conductivity", "of": {"temperature_K": 600}, "method": {"name": "the phonons' Boltzmann equation with three-phonon, four-phonon and isotope scattering, and wave-like tunnelling between branches, on forces from r²SCAN+rVV10", "program": "The DFT code, phono3py 4.13 and FourPhonon 1.3, with our own scripts for the force constants", "known_error": "In our tests near 300 K, some in PBEsol, crystals that were too anharmonic for this method or had imaginary modes came out at 0.3 to 4 times the measured value."}, "notes": ["The crystal is taken as perfectly ordered, and any mixing of its elements on one kind of site, as in a solid solution, would usually lower the conductivity, and greatly if their masses differ widely.", "An element's sites are numbered in the order in which the structure lists them.", "Wavevectors q are in the reciprocal axes of the conventional cell.", "The remaining notes are on the crystal's structure and ground state.", "The gap in r²SCAN+rVV10 is typically 20 to 30% too narrow, by our tests."], "caution": "Some of these results are doubtful; see the notes after them.", "values": {"conductivity_W_per_m_K": null}, "structure": {"cell": {"a": 19.898, "b": 5.556, "c": 7.246, "beta": 108.25}, "sites": [["Ca", "4e", 0, 0.127, 0.25], ["H", "8f", 0.1021, 0.2922, 0.6336], ["H", "8f", 0.1797, 0.3183, 0.2742], ["H", "8f", 0.1986, 0.0864, 0.1309], ["H", "8f", 0.2269, 0.3851, 0.1071], ["C", "8f", 0.1851, 0.2763, 0.1327], ["P", "8f", 0.103, 0.3263, 0.9459], ["O", "8f", 0.0448, 0.1809, 0.9861], ["O", "8f", 0.0875, 0.4057, 0.4186], ["O", "8f", 0.1172, 0.2087, 0.7627]], "relaxed_in": "r²SCAN+rVV10", "starting_structure": "a calculated one from the Materials Project"}, "ground_state": {"method": "r²SCAN+rVV10", "program": "dft", "energy_above_hull_meV_per_atom": 22, "magnetic_order": "none"}, "notes_on_the_results": {"notes": ["The conductivity isn't settled, since the calculation gives its phonons a mean width of 54.0% of their frequencies, counting none as over 100%, which is too wide for the method, whose limit is 8%. That width may be the method's error, since the crystal has stiff bonds, with phonons up to 3145 cm⁻¹, and where such bonds swing, as in a molecular ion, this method can overstate four-phonon scattering. Without four-phonon scattering, whose calculated rates are unsure once they are so high, the mean width would be 7.0%. The fitted force constants give no imaginary phonon.", "Much of the heat would pass by tunnelling between modes, which this method overestimates in a crystal of weakly bound layers, chains or molecules. The solution itself came to 2.62 W/(m K), as a mean over directions. That and the figures below may be far off, and count as no values. In our tests, crystals that were too anharmonic mostly came out at 0.4 to 0.9 times their measured conductivities, but CuI at 4 times. The force constants were fitted to the forces in 70 randomly displaced supercells, with Born charges found by perturbation theory with r²SCAN.", "By direction, the solution came to 2.22 W/(m K) along a, 3.02 along b and 3.00 along c, and its principal values are 1.67, 3.02 and 3.16. The lowest lies 19° from the normal to b and c. The lowest isn't settled, since much of it is tunnelling between modes, which this method overestimates across weakly bound layers or chains.", "The heat capacity is 2.84 MJ/(m³ K). In displacements as large as classical thermal motion's, the cubic forces are 21% of the harmonic ones. The strongest bonds set that figure, which says little of a loosely held atom. Over all the modes, most of which carry little heat, the phonons' widths are on average 54.0% of their frequencies, and would be 7.0% without four-phonon scattering. Four-phonon collisions make 66% of the scattering of those that carry the heat.", "Half of the heat is carried by phonons below 47 cm⁻¹, and nine tenths below 519, in a spectrum that reaches 3145 and whose widest gap runs from 1460 to 2946. Half is carried by free paths of over 0.60 nm, in modes that hold 0.57% of the heat capacity. Half is carried by phonons that are faster than 2.2 km/s, and half by those that live longer than 0.23 ps. These medians follow whichever modes still carry the heat, so more scattering can raise them.", "By frequency, in steps of 200 cm⁻¹ from zero, the shares of the heat are 78, 3, 10, 0, 1 and 5%, with 2% above 1200. By branch, counted from the lowest at each wavevector, the first 6 carry 24, 23, 13, 2, 1 and 1%, and the other 108 together 36%.", "These are the 8 modes with the largest shares of the heat on this mesh of 150 wavevectors, each with its number of equivalent wavevectors, its frequency, speed and lifetime, and their joint share: branch 1 at q = (1/3, 0, 0), ×2, 13 cm⁻¹, 2.2 km/s, 6.4 ps, 6.1%; branch 3 at q = (1/3, 0, 0), ×2, 21 cm⁻¹, 3.3 km/s, 2.6 ps, 5.7%; branch 1 at q = (1/3, 0, −1/5), ×2, 24 cm⁻¹, 2.6 km/s, 1.9 ps, 4.7%; branch 2 at q = (1/3, 1/5, 0), ×4, 42 cm⁻¹, 3.1 km/s, 0.51 ps, 4.2%; branch 1 at q = (0, 0, 1/5), ×2, 23 cm⁻¹, 2.4 km/s, 1.3 ps, 2.8%; branch 2 at q = (1/3, 0, 0), ×2, 14 cm⁻¹, 2.3 km/s, 2.6 ps, 2.7%; branch 2 at q = (1/3, 0, 1/5), ×2, 39 cm⁻¹, 3.0 km/s, 1.0 ps, 2.5%; branch 52 at q = (1/3, 0, 0), ×2, 510 cm⁻¹, 6.7 km/s, 0.28 ps, 2.5%. The modes nearest Γ also stand for the longer waves that the mesh misses, so their shares, and those of the lowest frequencies, depend on the mesh. The four-phonon rates are sampled at random, so the lifetime and share of a mode that is scattered mostly that way can be far off.", "It would be 11% higher without four-phonon scattering, the same with one isotope of each element, and the same by relaxation times. Tunnelling between modes gives 97% of it, or 2.5 W/(m K), which is left out of the shares of the heat above. In grains of 100 nm, whose walls scatter every phonon, it is 2.62 W/(m K), or 100% as much. That includes 2.5 W/(m K) of tunnelling, which was calculated again with the walls' scattering added to the modes' widths. Of the heat in those grains, tunnelling aside, half is carried below 48 cm⁻¹ and nine tenths below 523, and the lowest three branches carry 60%. Tunnelling isn't calculated again for the mean values without four-phonon scattering and with one isotope of each element, but is held at 2.5 W/(m K).", "By the fitted force constants, the lowest optical mode at Γ is 46 cm⁻¹, with 71% of its kinetic energy on O (52% on O3 and 11% on O1), 13% on Ca and 12% on P; and the lowest mode of the waves that double the cell, at the zone-boundary point q = (1, 0, 0), is 27 cm⁻¹, moving the atoms mostly along b, with 43% of its kinetic energy on O (15% on O1 and 14% on O2), 27% on P and 18% on Ca. Under 40 cm⁻¹ the fit can be off by tens of cm⁻¹, and can hide a weak instability. A mode can be low because its atoms are heavy, so these shares needn't show which atom is held most loosely.", "At 600 K its phonons are strongly damped. Heat then also shifts their frequencies, which is left out, and can change the value by a third or more. The widths and the four-phonon share may be too high, and the conductivity too low, since the crystal has stiff bonds, with phonons up to 3145 cm⁻¹, and where such bonds swing, as in a molecular ion, this method can overstate four-phonon scattering. Hydrogen's zero-point motion is large, and its effect on the force constants is left out. In our test, r²SCAN gave LiH 1.5 times its measured conductivity, and NaH 3 times a pressed pellet's.", "In its harmonic spectrum, by frozen waves, a mode at Γ or on the zone's boundary is too soft, beside the calculation's noise, to be sure of its frequency or that it's real."]}, "run_times": {"this_property": ["Drawing of randomly displaced supercells: 7 s on 4 vCPUs (AMD EPYC).", "r²SCAN+rVV10 single point, 74 runs: from 7 s (152 atoms, 2 k-points) to 28 s (190 atoms, 4 k-points) on 16 vCPUs (AMD EPYC), summing to 18 min.", "r²SCAN DFPT permittivity and Born charges with their ground state (38 atoms, 24 k-points, further k-points of its own for the field's response): 19 s on 16 vCPUs (AMD EPYC).", "phono3py and FourPhonon, phonon Boltzmann transport with three-phonon scattering and randomly sampled four-phonon processes, after a fit of force constants to given forces (38 atoms, 150 three-phonon q-points): 15 min on 16 vCPUs (AMD EPYC).", "Together these used 8.8 vCPU-hours."]}}